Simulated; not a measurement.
{"material": "amorphous SiO₂/largely crystalline HfO₂ with an oxide layer of 75% Nb and 25% Mg", "family": "dipole layers between amorphous silica and largely crystalline hafnia", "design": {"dopant": "Mg", "codopant": "Nb", "share": 75}, "added_cations_1e14_per_cm2": {"Mg": 1.81, "Nb": 5.44}, "method": "Learned potentials made this structure. NEP89 quenched the two films, and PET-MAD relaxed them, and then, with every mass set to 25 u, melted the middle of the stack at 5000 K, held it at 3200 K for 4.5 ps, cooled it to 1400 K in 9 ps and then to 100 K, and relaxed it. r²SCAN at 500 eV (PAW, Γ point, dipole correction) then relaxed it for up to 12 steps, towards 0.12 eV/Å. Atoms tagged 0 stayed where the potentials put them, and those tagged 2 moved as one body. The undoped stacks' and crystalline oxides' values were calculated beforehand in the DFT code, with the same PAW files. A threshold shift is the vacuum step of a blank, which is the same stack with a layer of HfO₂, less this stack's.", "check_against_measurements": "This method missed its check: for six elements, differences between mean shifts were 0.32 V off, where 0.25 was allowed and predicting no change gives 0.44. That supports a large change's direction, and not its size. The other quantities are unchecked. No measured shift was compared for Nb.", "limits": "There is no silicon channel, gate metal or fixed charge, and the layer was put at the interface by hand. The potentials have no explicit long-range electrostatics. PET-MAD's energies favour large dipoles more than r²SCAN's do, so it probably exaggerates differences between layers. The slab's free faces can set its gap. The melt's height is fixed by an assumed volume for each oxide, which the added thickness mostly repeats.", "note": "This is one small glass. Its step scatters from glass to glass by 0.6 to 1.2 V, depending on the layer, so only the mean of many is a prediction. A state's shares are as the DFT code divides it among the atoms, and another division would give other shares.", "zero_of_the_shifts": "The blank only adds HfO₂ to HfO₂, which should shift nothing, yet its vacuum step lies 0.26 ± 0.05 V from that of the stack with no layer, for an unknown cause. So the zero of these shifts is unsure by about that much, and those from the blank were mostly more negative than the measured ones. This layer's mean shift is negative from the blank and positive from the stack with no layer, so the calculation doesn't show which way it moves a threshold.", "threshold_shift_of_all_cells_V": {"mean": -0.23, "standard_error": 0.07, "cells": 128, "mean_from_the_stack_with_no_layer": 0.035}, "r2SCAN": {"vacuum_step_hafnia_less_silica_eV": -0.335, "slab_gap_eV": 2.481, "highest_filled_state_shares": {"O": 0.95, "Si": 0.0, "Hf": 0.05, "Nb": 0.0, "Mg": 0.0}, "lowest_empty_state_shares": {"O": 0.32, "Si": 0.03, "Hf": 0.0, "Nb": 0.65, "Mg": 0.0}, "threshold_shift_V": -1.668, "largest_force_left_eV_per_angstrom": 0.084, "dopants": {"Mg": {"effective_coordination_number": 3.87, "oxygen_bond_angstrom": 1.963, "share_of_its_oxygens_on_Si": 0.67, "share_of_its_oxygens_on_Hf": 0.0}, "Nb": {"effective_coordination_number": 4.32, "oxygen_bond_angstrom": 1.912, "share_of_its_oxygens_on_Si": 0.44, "share_of_its_oxygens_on_Hf": 0.36}}, "Si_O_Si_bridges": 40, "oxygens_on_one_Si": 16, "O_O_bonds": 0}, "structure_from_the_learned_potentials": {"cell_angstrom": [10.5, 10.5, 30.0], "elements": "O O Si O Si Si Si O O O O Si O O O O O O O Si O Si O Si O Si Si O O Si O Si O O O O O Si O O Si O Si Si O O Si O O O O Si Si O O O Si O Si O O O O O O O O Si O Si Si O Hf O O Hf O Hf O O Hf O Hf O O O O O Hf Hf O O Hf O O O O Hf O O Hf O O O O O O O Hf Hf O O O O Hf O Hf O Hf Hf O O Hf Hf Hf O O Hf O O Hf O Hf O O O O Hf O Hf O O O O O Nb Nb O O Mg Nb O Mg O O O O O Nb O O O Nb O O O O O Nb", "tags": "0111000110110110100101010110110110111100010001011111101100011000100111012211111112222121122112112121121111221221212222211222112122222111221121211111111111111111111111111", "positions_angstrom": [[1.367, 3.552, 9.202], [10.306, 5.606, 10.36], [6.736, 5.089, 9.71], [2.923, 2.265, 12.122], [2.68, 0.043, 7.407], [1.785, 3.06, 7.706], [7.221, 2.867, 6.091], [2.082, 3.525, 14.303], [8.047, 0.241, 11.289], [1.906, 1.447, 7.639], [6.427, 8.632, 11.47], [1.663, 2.98, 12.857], [5.672, 4.278, 8.794], [3.029, 4.357, 19.12], [8.38, 1.166, 17.709], [3.459, 10.0, 8.753], [3.502, 2.577, 16.217], [0.466, 3.497, 6.781], [2.461, 7.602, 8.733], [2.066, 3.237, 15.898], [6.526, 1.433, 5.69], [10.024, 6.129, 14.222], [8.234, 2.994, 7.443], [7.692, 9.29, 10.683], [9.153, 5.465, 6.713], [5.37, 7.405, 11.364], [4.47, 1.84, 12.335], [6.089, 9.77, 6.924], [4.347, 0.361, 12.972], [2.971, 10.036, 13.252], [8.081, 5.749, 9.032], [0.87, 9.352, 11.122], [9.848, 2.85, 10.61], [5.876, 3.805, 6.304], [3.069, 8.575, 13.945], [8.826, 8.034, 10.715], [5.974, 6.319, 10.362], [0.448, 4.094, 10.439], [10.291, 7.312, 8.026], [7.688, 7.738, 7.501], [4.943, 3.433, 7.615], [9.756, 4.588, 14.646], [8.811, 6.591, 7.834], [9.366, 3.856, 6.561], [3.839, 0.305, 6.259], [2.263, 9.892, 11.778], [5.399, 0.698, 6.656], [1.31, 4.197, 11.823], [7.906, 2.444, 12.712], [6.56, 9.207, 19.019], [2.32, 0.221, 14.612], [9.892, 6.913, 11.298], [6.546, 2.959, 11.952], [5.242, 8.067, 8.714], [7.094, 4.103, 10.959], [1.195, 6.25, 14.195], [3.756, 8.474, 9.285], [8.5, 3.417, 5.171], [6.584, 8.789, 8.091], [7.446, 9.342, 16.542], [4.834, 6.603, 12.624], [1.533, 9.385, 7.111], [3.312, 3.668, 7.404], [7.314, 9.8, 9.14], [3.938, 8.076, 10.839], [0.505, 9.265, 9.503], [5.182, 1.82, 7.846], [2.194, 6.128, 15.532], [5.28, 3.143, 13.041], [5.025, 2.448, 16.807], [1.046, 8.33, 8.289], [0.785, 7.765, 11.589], [8.463, 9.641, 23.294], [4.965, 0.576, 24.821], [8.056, 6.784, 20.191], [1.72, 0.209, 19.55], [1.679, 9.466, 21.102], [4.959, 5.134, 19.125], [5.028, 6.566, 17.72], [4.949, 9.46, 21.126], [10.273, 2.866, 20.673], [10.21, 5.509, 23.013], [1.458, 4.39, 23.298], [3.213, 0.253, 23.01], [3.211, 5.5, 23.003], [3.314, 9.295, 19.085], [10.213, 0.258, 23.002], [6.874, 4.514, 19.402], [1.284, 5.433, 18.831], [6.713, 6.976, 24.395], [1.461, 0.575, 24.823], [5.163, 3.568, 17.889], [4.961, 0.019, 19.175], [1.458, 3.017, 24.772], [7.714, 7.043, 17.51], [0.805, 2.392, 16.384], [4.958, 3.018, 24.776], [8.542, 5.55, 18.741], [3.21, 2.974, 22.816], [8.174, 9.458, 21.149], [6.949, 3.004, 20.746], [8.46, 5.829, 24.829], [1.981, 7.535, 16.345], [1.414, 4.235, 21.11], [4.955, 6.819, 20.467], [1.457, 1.681, 21.009], [10.211, 8.232, 22.816], [6.712, 8.23, 22.812], [6.698, 8.021, 20.752], [10.212, 6.979, 24.401], [4.962, 5.827, 24.818], [6.274, 2.528, 15.728], [10.213, 2.982, 22.815], [8.59, 4.097, 21.243], [3.213, 6.974, 24.391], [3.212, 8.226, 22.807], [10.213, 1.725, 24.396], [6.714, 0.257, 23.004], [6.713, 1.723, 24.4], [3.014, 3.013, 20.721], [8.642, 1.675, 20.637], [8.463, 0.575, 24.822], [1.462, 9.64, 23.294], [3.212, 1.723, 24.4], [9.332, 8.215, 16.974], [4.938, 3.845, 21.028], [8.461, 8.27, 24.768], [3.241, 8.1, 20.713], [4.961, 8.268, 24.765], [8.464, 3.017, 24.77], [4.961, 4.386, 23.297], [6.713, 5.505, 23.006], [8.462, 4.392, 23.3], [8.195, 4.396, 16.992], [5.369, 0.891, 17.267], [9.75, 9.615, 18.506], [1.464, 8.269, 24.767], [4.963, 9.64, 23.294], [6.334, 1.267, 19.903], [8.211, 0.063, 19.505], [1.464, 5.828, 24.824], [8.778, 1.793, 15.384], [6.707, 2.978, 22.819], [1.99, 6.814, 19.925], [0.327, 2.08, 13.002], [2.628, 9.365, 16.018], [9.374, 1.524, 11.874], [3.442, 1.386, 19.518], [6.108, 7.226, 15.156], [2.941, 6.871, 13.076], [8.158, 3.736, 15.321], [9.425, 6.349, 12.727], [5.4, 5.663, 14.205], [0.235, 1.497, 18.89], [10.172, 4.282, 19.15], [10.264, 6.628, 18.021], [5.612, 1.835, 11.144], [9.521, 7.228, 15.248], [10.166, 0.932, 17.05], [10.35, 10.364, 11.79], [4.374, 9.111, 16.475], [1.849, 4.84, 16.559], [7.184, 0.681, 15.815], [10.08, 9.922, 15.976], [3.575, 5.887, 14.817], [7.042, 4.705, 14.314], [1.75, 10.397, 17.332], [6.814, 0.15, 14.236], [6.053, 7.85, 16.77]]}, "structure_after_r2SCAN": {"cell_angstrom": [10.5, 10.5, 30.0], "elements": "O O Si O Si Si Si O O O O Si O O O O O O O Si O Si O Si O Si Si O O Si O Si O O O O O Si O O Si O Si Si O O Si O O O O Si Si O O O Si O Si O O O O O O O O Si O Si Si O Hf O O Hf O Hf O O Hf O Hf O O O O O Hf Hf O O Hf O O O O Hf O O Hf O O O O O O O Hf Hf O O O O Hf O Hf O Hf Hf O O Hf Hf Hf O O Hf O O Hf O Hf O O O O Hf O Hf O O O O O Nb Nb O O Mg Nb O Mg O O O O O Nb O O O Nb O O O O O Nb", "tags": "0111000110110110100101010110110110111100010001011111101100011000100111012211111112222121122112112121121111221221212222211222112122222111221121211111111111111111111111111", "positions_angstrom": [[1.367, 3.552, 9.202], [10.311, 5.606, 10.349], [6.731, 5.098, 9.714], [2.937, 2.285, 12.101], [2.68, 0.043, 7.407], [1.785, 3.06, 7.706], [7.221, 2.867, 6.091], [2.1, 3.54, 14.29], [8.054, 0.255, 11.275], [1.906, 1.447, 7.639], [6.44, 8.642, 11.463], [1.682, 2.991, 12.85], [5.672, 4.278, 8.794], [3.109, 4.451, 19.115], [8.438, 1.22, 17.659], [3.459, 10.0, 8.753], [3.549, 2.598, 16.183], [0.466, 3.497, 6.781], [2.461, 7.602, 8.733], [2.112, 3.271, 15.889], [6.526, 1.433, 5.69], [10.08, 6.138, 14.222], [8.234, 2.994, 7.443], [7.706, 9.297, 10.683], [9.153, 5.465, 6.713], [5.385, 7.419, 11.365], [4.48, 1.845, 12.323], [6.089, 9.77, 6.924], [4.358, 0.365, 12.951], [2.982, 10.045, 13.247], [8.081, 5.749, 9.032], [0.874, 9.354, 11.124], [9.851, 2.848, 10.62], [5.876, 3.805, 6.304], [3.083, 8.587, 13.935], [8.827, 8.026, 10.707], [5.96, 6.331, 10.345], [0.445, 4.091, 10.445], [10.291, 7.312, 8.026], [7.688, 7.738, 7.501], [4.943, 3.433, 7.615], [9.816, 4.597, 14.636], [8.811, 6.591, 7.834], [9.366, 3.856, 6.561], [3.839, 0.305, 6.259], [2.264, 9.911, 11.772], [5.399, 0.698, 6.656], [1.315, 4.204, 11.818], [7.91, 2.456, 12.686], [6.63, 9.288, 18.988], [2.338, 0.249, 14.597], [9.906, 6.917, 11.295], [6.544, 2.963, 11.945], [5.242, 8.067, 8.714], [7.085, 4.121, 10.962], [1.25, 6.268, 14.201], [3.756, 8.474, 9.285], [8.5, 3.417, 5.171], [6.584, 8.789, 8.091], [7.508, 9.4, 16.521], [4.878, 6.62, 12.633], [1.533, 9.385, 7.111], [3.312, 3.668, 7.404], [7.314, 9.8, 9.14], [3.949, 8.081, 10.836], [0.505, 9.265, 9.503], [5.182, 1.82, 7.846], [2.249, 6.151, 15.541], [5.294, 3.124, 13.046], [5.084, 2.541, 16.762], [1.046, 8.33, 8.289], [0.797, 7.766, 11.564], [8.546, 9.737, 23.286], [5.048, 0.672, 24.813], [8.083, 6.845, 20.166], [1.822, 0.309, 19.564], [1.764, 9.562, 21.098], [5.03, 5.219, 19.117], [5.07, 6.684, 17.742], [5.032, 9.565, 21.112], [10.338, 2.95, 20.672], [10.293, 5.605, 23.004], [1.541, 4.486, 23.29], [3.296, 0.349, 23.001], [3.294, 5.596, 22.995], [3.394, 9.397, 19.086], [10.296, 0.354, 22.993], [6.931, 4.555, 19.358], [1.352, 5.514, 18.858], [6.796, 7.072, 24.386], [1.544, 0.671, 24.814], [5.202, 3.744, 17.76], [5.044, 0.112, 19.168], [1.541, 3.113, 24.764], [7.766, 7.097, 17.5], [0.863, 2.42, 16.401], [5.04, 3.114, 24.768], [8.601, 5.601, 18.736], [3.293, 3.07, 22.808], [8.251, 9.545, 21.125], [7.025, 3.086, 20.746], [8.543, 5.924, 24.82], [2.06, 7.553, 16.36], [1.48, 4.341, 21.086], [5.028, 6.915, 20.459], [1.539, 1.791, 20.994], [10.294, 8.327, 22.807], [6.794, 8.326, 22.803], [6.766, 8.114, 20.742], [10.295, 7.075, 24.392], [5.045, 5.923, 24.809], [6.33, 2.598, 15.683], [10.296, 3.078, 22.806], [8.664, 4.194, 21.219], [3.296, 7.069, 24.383], [3.295, 8.322, 22.799], [10.296, 1.821, 24.388], [6.796, 0.353, 22.996], [6.796, 1.819, 24.391], [3.092, 3.117, 20.718], [8.708, 1.768, 20.636], [8.546, 0.671, 24.814], [1.545, 9.736, 23.285], [3.295, 1.819, 24.392], [9.383, 8.252, 16.956], [5.018, 3.939, 21.014], [8.544, 8.366, 24.759], [3.325, 8.192, 20.706], [5.044, 8.364, 24.757], [8.547, 3.113, 24.761], [5.044, 4.481, 23.289], [6.796, 5.6, 22.998], [8.545, 4.488, 23.291], [8.249, 4.449, 16.974], [5.441, 1.0, 17.262], [9.769, 9.658, 18.456], [1.547, 8.365, 24.758], [5.046, 9.735, 23.285], [6.422, 1.361, 19.872], [8.291, 0.158, 19.5], [1.547, 5.924, 24.815], [8.822, 1.836, 15.33], [6.79, 3.074, 22.81], [2.074, 6.92, 19.905], [0.362, 2.066, 12.986], [2.653, 9.403, 16.016], [9.387, 1.521, 11.898], [3.541, 1.492, 19.524], [6.139, 7.33, 15.17], [2.993, 6.862, 13.1], [8.193, 3.778, 15.312], [9.468, 6.358, 12.729], [5.477, 5.755, 14.252], [0.251, 1.495, 18.912], [10.241, 4.345, 19.133], [10.326, 6.697, 18.023], [5.609, 1.853, 11.117], [9.576, 7.245, 15.238], [10.231, 0.945, 17.04], [10.333, 10.34, 11.792], [4.4, 9.21, 16.471], [1.899, 4.86, 16.551], [7.232, 0.735, 15.803], [10.155, 9.952, 15.934], [3.629, 5.9, 14.824], [7.099, 4.76, 14.279], [1.784, 10.428, 17.34], [6.834, 0.198, 14.231], [6.105, 7.945, 16.793]]}, "run_times": ["melt and quench of 2 cells with the learned potential PET-MAD, 64 runs (169 atoms): 3,470 to 7,090 s each on 4 vCPUs (AMD EPYC, Intel Xeon).", "r²SCAN relaxation, 128 runs (169 atoms): 114 to 1,054 s each on 16 vCPUs (AMD EPYC, Intel Xeon).", "HSE06 single point, 4 runs (169 atoms): 475 to 845 s each on 16 vCPUs (AMD EPYC, Intel Xeon)."]}